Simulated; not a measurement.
{"formula": "Ba2CaPtO6", "space_group": "Fm-3m", "property": "plasma frequency and Fermi velocity", "method": {"name": "r²SCAN", "program": "The DFT code and BoltzTraP2 26.3.1", "known_error": "In our tests on 28 metals, its plasma frequencies missed the measured ones by 13% in the median and were mostly too high, most of all in the magnets Fe and FeSn, at 1.7 and 2.6 times the measured."}, "notes": ["BoltzTraP2 interpolated the bands from 328 irreducible k-points. The sums over the Fermi surface are at 300 K, without spin–orbit coupling. The plasma frequency is Drude's, unscreened. All electrons are taken to have one mean free path λ, which isn't calculated. Correlations that make electrons heavier are left out.", "These are the figures of the magnetic order that is given, and can change much with that order.", "The remaining notes are on the crystal's structure and ground state.", "Without a U, r²SCAN can turn an insulating oxide or halide with moments into a metal.", "The magnetic orders were compared without spin–orbit coupling, which is strong on Pt, and can change which is lowest.", "r²SCAN can give a metal moments that are too large, or that the real one lacks, and can choose the wrong order."], "caution": "The crystal's structure or ground state is in some doubt; see the notes after the results.", "values": {"plasma_frequency_eV": 1.13, "rms_fermi_velocity_1e5_m_per_s": 1.66, "resistivity_times_mean_free_path_1e-16_ohm_m2": 72.6, "spin_polarisation_of_current_percent": -100}, "structure": {"cell": {"a": 8.373}, "sites": [["Ba", "8c", 0.25, 0.25, 0.25], ["Ca", "4a", 0, 0, 0], ["Pt", "4b", 0.5, 0.5, 0.5], ["O", "24e", 0.268, 0, 0]], "relaxed_in": "r²SCAN", "starting_structure": "a calculated one from the Open Quantum Materials Database"}, "ground_state": {"method": "r²SCAN", "program": "dft", "energy_above_hull_meV_per_atom": 0, "magnetic_order": "ferromagnetic"}, "notes_on_the_results": {"notes": ["The mean plasma frequency is 0.00 eV for the majority spin and 1.13 eV for the minority spin, which add in squares. In these sums the two spins have 0.00 and 0.26 states per eV and atom. With one relaxation time, the current's spin polarisation is 100%, in favour of the minority spin.", "The remaining notes are on the crystal's structure and ground state.", "By the formula's charges, its Pt has four 5d electrons, and in an octahedron spin–orbit coupling usually leaves such an ion with no moment (J = 0). So the real crystal may well have no moments on Pt, and no order of them. In our tests K₂OsBr₆ and Ba₂YIrO₆ kept their moments even with the coupling, though both are really non-magnetic (Warzanowski et al., doi:10.1103/PhysRevB.108.125120, 2023; and Hammerath et al., arXiv:1707.06027, 2017)."]}, "run_times": {"this_property": ["r²SCAN single point with band energies, 7 runs (10 atoms, 1,024 k-points, spin-polarised): from 9 s (bands at 29 k-points) to 35 s (bands at 320 k-points) on 16 vCPUs (AMD EPYC), summing to 2.5 min.", "BoltzTraP2, band interpolation and Boltzmann transport, 4 runs (10 atoms, 8 bands): from 5 s (29 irreducible k-points) to 8 s (328 irreducible k-points) on 4 vCPUs (AMD EPYC), summing to 24 s.", "Together these used 42 vCPU-minutes."]}}